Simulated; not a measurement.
{"formula": "Ni2Rh6Pt", "space_group": "C2/m", "property": "electric field gradients and quadrupole couplings", "method": {"name": "r²SCAN", "program": "our DFT code", "known_error": "These runs use our DFT code's usual PAW data, as the ground state did."}, "notes": ["The gradients are for atoms at rest. Vzz is the tensor's principal value of largest size. A coupling is the size of eQVzz/h, for the isotope's tabulated quadrupole moment Q (Stone, IAEA, INDC(NDS)-0833, 2021). A site's number counts its element's sites in the structure's order.", "Spin–orbit coupling is left out, which can move the gradients at and beside Pt. In our tests it moved some heavy elements' by next to nothing, and Bi's in Bi₂Se₃ by over half.", "We haven't compared a gradient at Pt with measurement, so the known error doesn't cover it.", "The gradients are those of the magnetic state, whose order, uneven filling of the orbitals or slight distortion can give a site a gradient or an asymmetry that the structure's symmetry forbids. Where it makes a site's atoms differ, the largest is given. An NQR line leaves out the hyperfine field of that order, which would split it.", "The remaining notes are on the crystal's structure and ground state.", "r²SCAN can give a metal moments that are too large, or that the real one lacks, and can choose the wrong order."], "caution": "Some of these results are doubtful; see the notes after them.", "values": {"sites": {"Ni": {"Vzz_1e21_V_per_m2": 1.06, "asymmetry": 0.2, "isotope": "61Ni", "quadrupole_coupling_size_MHz": 4.13, "highest_NQR_line_MHz": 2.08}, "Rh1": {"Vzz_1e21_V_per_m2": -1.42, "asymmetry": 0.26}, "Rh2": {"Vzz_1e21_V_per_m2": -2.19, "asymmetry": 0.43}, "Rh3": {"Vzz_1e21_V_per_m2": -1.85, "asymmetry": 0.7}, "Pt": {"Vzz_1e21_V_per_m2": -3.95, "asymmetry": 0.74, "Vzz_axis": "along b (towards a neighbouring Pt)"}}}, "structure": {"cell": {"a": 11.497, "b": 2.676, "c": 8.034, "beta": 103.56}, "sites": [["Ni", "4i", 0.3338, 0, 0.7777], ["Rh", "4i", 0.0029, 0, 0.335], ["Rh", "4i", 0.3296, 0, 0.1151], ["Rh", "4i", 0.3294, 0, 0.4409], ["Pt", "2a", 0, 0, 0]], "relaxed_in": "r²SCAN", "starting_structure": "a calculated one from the Alexandria database"}, "ground_state": {"method": "r²SCAN", "program": "our DFT code", "energy_above_hull_meV_per_atom": 45, "magnetic_order": "ferromagnetic"}, "notes_on_the_results": {"notes": ["By Löwdin's projections in our DFT code, Pt's d orbitals hold 8.92 electrons, and dxy + dx²−y² − (dxz + dyz)/2 − dz² is +0.03, with z along the axis of Vzz. These counts move charge from anions to cations, so they compare only between sites with like neighbours, and to about 0.03 electron. A positive imbalance makes Vzz more positive, but uneven p orbitals, which aren't counted, often outweigh it.", "The gradient at Pt is what is left of large parts that cancel.", "The gradient at Ni is less sure than the known error says. In our repeats of gradients over 0.3 × 10²¹ V/m² that passed our other checks, our DFT code's and VASP's sizes differed by over a quarter at 17 of 48 sites of Ni, against 4% of the sites of most other elements.", "At Ni, Rh1, Rh2 and Rh3, a coarser mesh of k-points may change the gradient by up to a quarter, or by 0.04 × 10²¹ V/m² where it is small."]}, "run_times": {"this_property": ["Our DFT code, r²SCAN single point with electric field gradients (9 atoms, 3,456 k-points, spin-polarised): 8.2 min on 16 vCPUs (Intel Xeon).", "Our DFT code, r²SCAN single point with electric field gradients on a coarser k-mesh as a check (9 atoms, 1,800 k-points, spin-polarised): 1.8 min on 16 vCPUs (Intel Xeon).", "Our DFT code, r²SCAN single point (9 atoms, 882 k-points, spin-polarised): 2.4 min on 16 vCPUs (AMD EPYC).", "Together these used 3.3 vCPU-hours."]}}